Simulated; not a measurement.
{"formula": "CsCaF3", "space_group": "Pm-3m", "property": "point defect", "of": {"defect": "interstitial Cs"}, "method": {"name": "r²SCAN supercell at one k-point, searched from several starting structures in PBEsol, relaxed in VASP, given its energies by single points in our DFT code, corrected for its size, and set against HSE06's band edges", "program": "VASP 6.6.1 for the supercells' structures, with our DFT code for their energies, our DFT code for the band edges and the permittivity, and pydefect 0.10.1 for the correction", "known_error": "This sort of defect wasn't checked systematically, but donors' levels deeper than 0.1 eV were 0.4 eV from measured ones on average, and anion vacancies' 0.6 eV; formation energies were 0.5 eV off for Schottky and Frenkel pairs, nearly all in halides, and a like calculation of neutral oxygen vacancies was 0.8 eV off. All those tests but the oxygen vacancies' had VASP's energies for the supercells, and not our DFT code's. The cells weren't relaxed again in our DFT code, which would usually change the energies only slightly."}, "notes": ["Only its likeliest places were calculated, so a lower one may have been missed. Only the nearest neighbours are listed, so longer bonds may be left out. HSE06 often makes so wide a gap too narrow, by a few tenths of an eV or, in the widest, by over 2 eV, so levels may lie further from one edge or both than is given, and one just inside the true gap may be missed. The edges' error also passes into the formation energies of charged states, and of those with a shallow or localised carrier.", "The remaining notes are on the crystal's structure and ground state.", "The gap of a halide in r²SCAN is typically 25 to 35% too narrow, by our tests."], "caution": "Some of these results are doubtful; see the notes after them.", "values": {"host_band_gap_eV": 9.24, "stable_charges": [1, 0], "further_charges_may_be_stable": true, "transition_levels": [{"charges": "+1/0", "above_valence_band_eV": null, "below_conduction_band_eV": null}], "formation_energy_with_fermi_level_at_valence_band_top_eV": {"+1": -2.93, "0": null, "-1": 15.01}, "formation_energy_with_fermi_level_in_mid_gap_eV": 1.69, "growth_for_these_energies": {"favours_the_defect": "most", "chemical_potentials_from_elements_at_0_K_eV": {"Cs": 0.0}, "in_equilibrium_with": ["elemental Cs"]}, "opposite_growth": {"chemical_potentials_from_elements_at_0_K_eV": {"Cs": -4.88}, "in_equilibrium_with": ["F₂ gas at 1000 K and 1 bar", "solid CaF₂ from the Materials Project"], "adds_to_formation_energy_eV": 4.88}, "unpaired_electrons": {"+1": 0, "0": 1}}, "structure": {"cell": {"a": 4.517}, "sites": [["Cs", "1a", 0, 0, 0], ["Ca", "1b", 0.5, 0.5, 0.5], ["F", "3c", 0, 0.5, 0.5]], "relaxed_in": "r²SCAN", "starting_structure": "a calculated one from the Materials Project"}, "ground_state": {"method": "r²SCAN", "program": "our DFT code", "energy_above_hull_meV_per_atom": 0, "magnetic_order": "none"}, "notes_on_the_results": {"notes": ["Charges from +1 to −3 were calculated, in a supercell of 50 atoms whose images lie 10.1 Å apart. There, at one mean-value k-point, away from Γ, VASP relaxed 13 defect structures with PBEsol, and then, with r²SCAN, the best at each charge that the defect held. A relaxation stops, often at its first step in the second functional, once it is predicted to gain under 4 meV more in the first or 8 meV in the second, and that gain is counted. One that runs out of steps may have up to 50 meV left. The size correction (after Kumagai and Oba) uses a static permittivity of 8.1.", "Aligned by the mean electrostatic potential, HSE06's valence-band top lies 1.04 eV below r²SCAN's, and its conduction-band bottom 0.16 eV above r²SCAN's, whose gap is 8.04 eV with the supercell's settings. Unless it is said below, a deep level stays put while those edges move, so its depth changes by that edge's shift.", "The formation energies and levels are from single points in our DFT code with r²SCAN, at the same k-point, on the structures that VASP relaxed: the perfect cell's and the defect's at charges of +1, 0, −1, −2 and −3, and also as the trapped electron distorts it. The elements' energies are our DFT code's too, as the chemical potentials are. The structures, the spins, the orbitals that decide which states count and the relaxation that follows a capture are VASP's. So are r²SCAN's own gap and band edges above.", "It isn't known whether the defect can turn negative.", "At a charge of +1, it has 5 F at 2.66 to 3.21 Å and 1 Cs at 3.04 Å, and one Cs atom has moved 1.5 Å away from it. At a charge of 0 the defect has the localised electron. 40% of its orbital is on one Cs, with 25% in all on two Ca and 17% in all on two more Cs nearby. The first Cs's 8 bonds to F, of 2.66 to 3.39 Å, lengthen by between 0.04 and 0.63 Å. The Cs moves 0.62 Å relative to those neighbours.", "The following capture's numbers are only for information, and aren't settled, since the energy of one of its two charges isn't. At a charge of 0 the defect can capture a hole from the valence-band top, which frees 8.08 eV. The atoms then move, by 9.5 amu^½ Å in mass-weighted distance, and give 1.24 eV to phonons, so the emission peaks at 6.84 eV. Of that relaxation, 0.60 eV is the correction for the cell's size, mostly for the ions' polarisation beyond it. The motion and its forces are only those within the cell. By the forces that set off that motion, the phonons' mean energy is 34 meV, and so the Huang–Rhys factor is 37. That makes the band 0.48 eV wide at half its height in the cold, and 0.64 eV at 300 K. The two states' parabolas cross 9.4 eV up, which is the classical barrier to capture without light. Any error in HSE06's gap passes into these energies.", "At a charge of −1 at least one starting structure didn't settle, or rearranged the whole cell, and is left out.", "At a charge of 0 the electron is loosely trapped. In our tests such ones came out up to 1.1 eV deeper than in HSE06, so that charge's energy and levels aren't settled.", "These numbers aren't settled, and are only for information. With the Fermi level at the valence-band top, the formation energy came out at 5.14 eV at a charge of 0. A localised carrier's energy is from an orbital of the distorted cell without it, and moves with its band edge from r²SCAN to HSE06. Counted from the valence-band top, the runs put the level (+1/0) at 8.07 eV.", "With the Fermi level at the valence-band top, the formation energy is 24.73 eV at a charge of −2 and 34.78 eV at −3. By these runs those charges are never stable, and in a larger cell the defect may not keep them.", "F₂ is taken as no richer than at 1000 K and 1 bar, and all else is at 0 K. With the Fermi level less than 2.93 eV above the valence-band top its energy is below zero, so it would form until it had pushed the Fermi level back."]}, "run_times": {"this_property": ["Our DFT code, r²SCAN single point (5 atoms, 5×5×5 k-mesh): 4 s on 4 vCPUs (Intel Xeon).", "Our DFT code, HSE06 single point with band energies (5 atoms, 54 k-points, bands at 1 k-point): 6 s on 16 vCPUs (AMD EPYC).", "Our DFT code, r²SCAN single point with band energies (5 atoms, 256 k-points, bands at 4 k-points): 5 s on 4 vCPUs (Intel Xeon).", "Our DFT code, r²SCAN DFPT Γ-point phonons, permittivity and Born charges with their ground state (5 atoms, 5×5×5 k-mesh, further k-points of its own for the field's response): 15 s on 4 vCPUs (AMD EPYC).", "pydefect, finite-size charge corrections, 22 runs: 1 to 3 s each on 4 vCPUs, summing to 39 s.", "Our DFT code, r²SCAN single point, 7 runs (1 k-point): from 12 s (51 atoms, charged cell) to 2.9 min (51 atoms, spin-polarised, charged cell) on 4 vCPUs (Intel Xeon), summing to 6.7 min.", "Our DFT code, r²SCAN single point with band energies (5 atoms, 256 k-points, bands at 20 k-points): 6 s on 4 vCPUs (Intel Xeon).", "Its runs, timed or not, include those on the perfect crystal, and any on an element, but not those behind its hull of competing phases."]}}